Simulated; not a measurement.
{"formula": "Rb3Br2Cl", "space_group": "P-3m1", "property": "band gap", "method": {"name": "HSE06, without phonons or spin–orbit coupling, but for the values that name the coupling", "program": "dft"}, "notes": ["The change that spin–orbit coupling makes to the gap is from HSE06 made self-consistent with it."], "structure": {"cell": {"a": 4.769, "c": 11.686}, "sites": [["Rb", "1a", 0, 0, 0], ["Rb", "2d", "1/3", "2/3", 0.3443], ["Br", "2d", "1/3", "2/3", 0.8277], ["Cl", "1b", 0, 0, 0.5]], "relaxed_in": "r²SCAN+rVV10", "starting_structure": "a calculated one from the Open Quantum Materials Database"}, "values": {"band_gap_eV": 5.63, "gap_type": "direct", "valence_top_at": "Γ", "conduction_bottom_at": "Γ", "least_direct_gap_eV": 5.63, "band_gap_with_spin_orbit_eV": 5.47, "least_direct_gap_with_spin_orbit_eV": 5.47}, "ground_state": {"method": "r²SCAN+rVV10", "program": "dft", "energy_above_hull_meV_per_atom": 6, "band_gap_eV": 4.95, "magnetic_order": "none"}, "notes_on_the_results": {"on_the_method": {"known_error": "In our tests on ten ionic halides to which it gave 4 to 6 eV, HSE06 was 1.1 to 2.6 eV narrower than the measured band gap."}}, "run_times": {"this_property": ["HSE06 single point with band energies (6 atoms, 36 k-points, bands at 3 k-points): 12 s on 16 vCPUs (Intel Xeon).", "r²SCAN+SOC single point with band energies (6 atoms, 36 k-points, with a search for the band edges over many further k-points): 4 s on 16 vCPUs (Intel Xeon).", "HSE06+SOC single point (6 atoms, 36 k-points): 41 s on 16 vCPUs (Intel Xeon).", "r²SCAN single point, 2 runs (6 atoms): 3 s (50 k-points) and 6 s (243 k-points) on 4 vCPUs (Intel Xeon).", "r²SCAN single point with band energies, 2 runs (6 atoms, 50 k-points): 4 s (bands at 3 k-points) and 11 s (bands at 51 k-points) on 4 vCPUs (Intel Xeon).", "Together these used 17 vCPU-minutes."]}}